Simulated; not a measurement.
{"formula": "ZrTiGa6", "space_group": "P4/mmm", "property": "plasma frequency and Fermi velocity", "method": {"name": "r²SCAN", "program": "The DFT code and BoltzTraP2 26.3.1", "known_error": "In our tests on 28 metals, its plasma frequencies missed the measured ones by 13% in the median and were mostly too high, most of all in the magnets Fe and FeSn, at 1.7 and 2.6 times the measured."}, "notes": ["BoltzTraP2 interpolated the bands from 936 irreducible k-points. The sums over the Fermi surface are at 300 K, without spin–orbit coupling. The plasma frequency is Drude's, unscreened. All electrons are taken to have one mean free path λ, which isn't calculated. Correlations that make electrons heavier are left out."], "structure": {"cell": {"a": 4.032, "c": 8.023}, "sites": [["Zr", "1a", 0, 0, 0], ["Ti", "1b", 0, 0, 0.5], ["Ga", "1c", 0.5, 0.5, 0], ["Ga", "1d", 0.5, 0.5, 0.5], ["Ga", "4i", 0, 0.5, 0.2597]], "relaxed_in": "r²SCAN", "starting_structure": "a calculated one from the Alexandria database"}, "values": {"plasma_frequency_eV": 6.74, "rms_fermi_velocity_1e5_m_per_s": 7.97, "resistivity_times_mean_free_path_1e-16_ohm_m2": 9.27, "lowest_plasma_frequency_eV": 6.73, "highest_plasma_frequency_eV": 6.75, "resistivity_times_mean_free_path_along_best_axis_1e-16_ohm_m2": 9.15, "resistivity_times_mean_free_path_along_worst_axis_1e-16_ohm_m2": 9.51}, "ground_state": {"method": "r²SCAN", "program": "dft", "energy_above_hull_meV_per_atom": 62, "magnetic_order": "none"}, "notes_on_the_results": {"notes": ["The plasma frequency is 6.73 eV in the ab plane and 6.75 along c, with a root mean square of 6.74. On their own k-mesh, these sums have 0.45 states per eV and atom at the Fermi level.", "The resistivity times λ is 9.15 × 10⁻¹⁶ Ω m² in the ab plane and 9.51 along c, with a harmonic mean of 9.27."]}, "run_times": {"this_property": ["r²SCAN single point with band energies, 2 runs (8 atoms, 384 k-points): 20 s (bands at 65 k-points) and 22 s (bands at 160 k-points) on 4 vCPUs (Intel Xeon).", "r²SCAN single point with band energies, 5 runs (8 atoms, 384 k-points): from 5 s (bands at 320 k-points) to 10 s (bands at 936 k-points) on 16 vCPUs, summing to 38 s.", "BoltzTraP2, band interpolation and Boltzmann transport, 4 runs (8 atoms, 6 bands): from 17 s (65 irreducible k-points) to 28 s (936 irreducible k-points) on 4 vCPUs (AMD EPYC), summing to 80 s.", "Together these used 18 vCPU-minutes."]}}